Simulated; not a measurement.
{"material": "amorphous Si₀.₉Al₀.₁O₁.₉₅ on GaSb", "family": "amorphous insulators on silicon, germanium and other cubic channels", "design": {"channel": "GaSb", "host": "Si", "guest": "Al", "share": 0.1, "nitrogen": 0}, "what": "one periodic stack of amorphous Si₀.₉Al₀.₁O₁.₉₅ and GaSb(001), with two interfaces", "formula": "Al6Ga48O129Sb40Si54", "method": "A stack is periodic, with two abrupt interfaces on GaSb(001), and has no native oxide, interlayer, hydrogen or fixed charge. Both of the channel's faces end in Ga. The insulator has just enough extra anions to take the electrons of the faces' cut bonds. The insulator was melted and quenched between the faces by the learned potential PET-MAD, with every mass set to 25 u, under restraints that keep the channel whole, its back bonds free of anions, the anions apart and the film unpolarised. Then r²SCAN relaxed it for up to about eight steps at one k-point, with the channel's inner planes held, and lined up the two sides by the potentials at their atoms. The insulator's edges are medians over 6 cells of the glass alone, which PET-MAD quenched and r²SCAN relaxed. They are from PBE0 with 1/ε∞ of exact exchange, in one snapshot of PET-MAD's zero-point and 300 K vibrations. The channel's edges are HSE06's at r²SCAN's lattice, with the valence edge raised as spin–orbit coupling raises r²SCAN's. The code is our DFT code, but for the channel's lattice and spin–orbit shift and the glass's ε∞, which are VASP's.", "check_against_measurements": {"summary": "This method failed its check, against internal photoemission from one group on 12 channels and photoemission from seven groups on silicon. Between channels, a change in the insulator's conduction edge over the channel's valence edge was 0.68 eV off (root mean square), where 0.5 was allowed and predicting no change gives 0.70. A change of insulator was 0.69 eV off for electrons, against 0.64, and 0.87 for holes, against 0.92. Without silica, both were about twice as far off as predicting no change. Against internal photoemission, the conduction edges of insulators other than silica lay 0.5 eV too low on silicon, on average, and 0.5 eV too high on germanium. Barriers for holes were 0.7 eV too high on average, and Al₂O₃'s and HfO₂'s on silicon 0.9 to 2.3 eV too high. Nine of the alloy channels weren't compared, SiGe among them. The channel's gap, which the barrier for electrons subtracts, is unchecked, as are the density, the permittivity and the bonds.", "properties": {}}, "caveats": ["The potential feels no long-range field, and it sets where the ions near the interface end up, and so the interface's dipole. Melting eight pairs again in r²SCAN moved their mean barriers by up to 0.7 eV, and the standard errors leave that out.", "A stack has a gap if r²SCAN gives it over 0.3 eV at its one k-point. The others are averaged in, and the mean is unsound if they are the majority.", "By our own rule, a cell is partly crystallised if its cations' strongest Bragg peak is over half a perfect crystal's. Glassy ones have 0.15 to 0.4 of it, and some lie between.", "The hybrid's gaps of these glasses can miss those of real films by about 2 eV either way. Silica's is 9.9 eV against a measured 8.9 (Afanas'ev and Stesmans, 2000)."], "this_stack": {"electron_barrier_ev": 4.529, "hole_barrier_ev": 4.272, "r2scan_gap_at_one_k_point_ev": 1.133}, "mean_of_all_stacks": {"electron_barrier_ev": 4.138, "hole_barrier_ev": 4.665, "percent_with_a_gap": 60.0}, "partly_crystallised": false, "strongest_bragg_peak_of_the_cations": 0.131, "mean_atom_of_the_channel_faces": {"bonds_to_insulator_anions": 1.875, "bonds_to_insulator_cations": 0.062, "bonds_along_the_face": 0.0, "share_with_under_four_bonds": 0.125}, "largest_force_left_ev_angstrom": 0.129, "quench_ps": 13.8, "structure_from_learned_potential": {"lattice_angstrom": [[12.272, 0.0, 0.0], [0.0, 12.272, 0.0], [0.0, 0.0, 34.238]], "sites_fractional": [["Ga", 0.0398, 0.0526, 0.4361], ["Ga", 0.2534, 0.2686, 0.4309], ["Ga", 0.9732, 0.5079, 0.4531], ["Ga", 0.2773, 0.7684, 0.4372], ["Ga", 0.4601, 0.9739, 0.4478], ["Ga", 0.752, 0.2332, 0.461], ["Ga", 0.4756, 0.4641, 0.4491], ["Ga", 0.7169, 0.7241, 0.4452], ["Sb", 0.1096, 0.3979, 0.4016], ["Sb", 0.3795, 0.1224, 0.3997], ["Sb", 0.124, 0.8781, 0.4015], ["Sb", 0.3839, 0.6146, 0.4015], ["Sb", 0.6258, 0.3579, 0.409], ["Sb", 0.8749, 0.1454, 0.4025], ["Sb", 0.6219, 0.8816, 0.406], ["Sb", 0.8613, 0.6209, 0.4026], ["Ga", 0.003, 0.2588, 0.357], ["Ga", 0.249, 0.9983, 0.3568], ["Ga", 0.9961, 0.7494, 0.359], ["Ga", 0.2504, 0.5029, 0.3573], ["Ga", 0.505, 0.2505, 0.3579], ["Ga", 0.7543, 0.0036, 0.3602], ["Ga", 0.5041, 0.7508, 0.3588], ["Ga", 0.7393, 0.4897, 0.3594], ["Sb", 0.125, 0.125, 0.3136], ["Sb", 0.375, 0.375, 0.3136], ["Sb", 0.125, 0.625, 0.3136], ["Sb", 0.375, 0.875, 0.3136], ["Sb", 0.625, 0.125, 0.3136], ["Sb", 0.875, 0.375, 0.3136], ["Sb", 0.625, 0.625, 0.3136], ["Sb", 0.875, 0.875, 0.3136], ["Ga", 0.0, 0.0, 0.2688], ["Ga", 0.25, 0.25, 0.2688], ["Ga", 0.0, 0.5, 0.2688], ["Ga", 0.25, 0.75, 0.2688], ["Ga", 0.5, 0.0, 0.2688], ["Ga", 0.75, 0.25, 0.2688], ["Ga", 0.5, 0.5, 0.2688], ["Ga", 0.75, 0.75, 0.2688], ["Sb", 0.125, 0.375, 0.224], ["Sb", 0.375, 0.125, 0.224], ["Sb", 0.125, 0.875, 0.224], ["Sb", 0.375, 0.625, 0.224], ["Sb", 0.625, 0.375, 0.224], ["Sb", 0.875, 0.125, 0.224], ["Sb", 0.625, 0.875, 0.224], ["Sb", 0.875, 0.625, 0.224], ["Ga", 0.0, 0.25, 0.1792], ["Ga", 0.25, 0.0, 0.1792], ["Ga", 0.0, 0.75, 0.1792], ["Ga", 0.25, 0.5, 0.1792], ["Ga", 0.5, 0.25, 0.1792], ["Ga", 0.75, 0.0, 0.1792], ["Ga", 0.5, 0.75, 0.1792], ["Ga", 0.75, 0.5, 0.1792], ["Sb", 0.125, 0.125, 0.1344], ["Sb", 0.375, 0.375, 0.1344], ["Sb", 0.125, 0.625, 0.1344], ["Sb", 0.375, 0.875, 0.1344], ["Sb", 0.625, 0.125, 0.1344], ["Sb", 0.875, 0.375, 0.1344], ["Sb", 0.625, 0.625, 0.1344], ["Sb", 0.875, 0.875, 0.1344], ["Ga", 0.9972, 0.9996, 0.09], ["Ga", 0.2446, 0.26, 0.0898], ["Ga", 0.9996, 0.4936, 0.0881], ["Ga", 0.246, 0.7524, 0.091], ["Ga", 0.5023, 0.0018, 0.0896], ["Ga", 0.7521, 0.2495, 0.0901], ["Ga", 0.5032, 0.499, 0.0884], ["Ga", 0.7412, 0.7547, 0.087], ["Sb", 0.1144, 0.3621, 0.0404], ["Sb", 0.3779, 0.1366, 0.0481], ["Sb", 0.1151, 0.8683, 0.0465], ["Sb", 0.374, 0.635, 0.0462], ["Sb", 0.646, 0.3839, 0.0434], ["Sb", 0.8855, 0.132, 0.045], ["Sb", 0.6262, 0.8926, 0.0411], ["Sb", 0.8582, 0.6068, 0.0448], ["Ga", 0.0437, 0.1797, 0.992], ["Ga", 0.2426, 0.0065, 0.0103], ["Ga", 0.9917, 0.7264, 0.0055], ["Ga", 0.2182, 0.5269, 0.01], ["Ga", 0.5137, 0.2591, 0.0046], ["Ga", 0.7668, 0.0223, 0.9954], ["Ga", 0.4631, 0.7937, 0.0035], ["Ga", 0.7923, 0.4699, 0.984], ["O", 0.4687, 0.0232, 0.8322], ["O", 0.4123, 0.263, 0.7225], ["O", 0.2166, 0.5287, 0.7351], ["O", 0.3911, 0.5282, 0.6109], ["O", 0.0661, 0.9495, 0.7796], ["Si", 0.9116, 0.9721, 0.5966], ["O", 0.0669, 0.1438, 0.6846], ["O", 0.9012, 0.0675, 0.8115], ["O", 0.7871, 0.0812, 0.8748], ["O", 0.7162, 0.9513, 0.6982], ["Si", 0.2092, 0.502, 0.8417], ["O", 0.7136, 0.5256, 0.8267], ["O", 0.8593, 0.6598, 0.7955], ["Si", 0.5146, 0.1015, 0.6418], ["Si", 0.7329, 0.6304, 0.7202], ["Si", 0.6658, 0.9492, 0.5947], ["Si", 0.1019, 0.715, 0.8676], ["O", 0.3766, 0.6693, 0.5434], ["Si", 0.9898, 0.2774, 0.7652], ["Si", 0.8423, 0.83, 0.948], ["O", 0.5369, 0.9388, 0.9401], ["O", 0.2387, 0.7047, 0.4858], ["Al", 0.2371, 0.4169, 0.9236], ["Si", 0.1721, 0.648, 0.947], ["O", 0.919, 0.5119, 0.8465], ["Si", 0.6067, 0.7038, 0.5956], ["Si", 0.1459, 0.6123, 0.5028], ["O", 0.3683, 0.9243, 0.9871], ["O", 0.0571, 0.1404, 0.525], ["Si", 0.074, 0.5586, 0.6488], ["Si", 0.413, 0.9785, 0.9457], ["O", 0.9598, 0.8506, 0.6027], ["Si", 0.6244, 0.3282, 0.6605], ["O", 0.5029, 0.7294, 0.6223], ["O", 0.0419, 0.4677, 0.615], ["O", 0.9053, 0.4305, 0.955], ["Al", 0.4811, 0.9366, 0.7902], ["O", 0.2574, 0.0659, 0.5124], ["Si", 0.7586, 0.297, 0.7338], ["O", 0.331, 0.4261, 0.6746], ["O", 0.397, 0.634, 0.677], ["O", 0.8632, 0.6131, 0.7234], ["O", 0.2463, 0.2013, 0.6508], ["O", 0.2301, 0.0087, 0.6638], ["Si", 0.2186, 0.9719, 0.5441], ["O", 0.1962, 0.7841, 0.7901], ["Al", 0.2861, 0.092, 0.6215], ["Al", 0.3361, 0.7874, 0.7822], ["O", 0.4156, 0.4656, 0.7434], ["O", 0.5107, 0.6164, 0.8494], ["O", 0.9598, 0.0024, 0.4769], ["O", 0.1772, 0.8212, 0.8763], ["Si", 0.7265, 0.5225, 0.6389], ["Si", 0.9983, 0.8041, 0.6454], ["O", 0.3724, 0.8631, 0.4558], ["O", 0.5947, 0.8957, 0.7611], ["O", 0.848, 0.4762, 0.6351], ["Si", 0.8258, 0.5964, 0.835], ["Si", 0.792, 0.0235, 0.8321], ["Si", 0.1129, 0.8384, 0.7609], ["O", 0.4021, 0.1094, 0.9483], ["O", 0.3488, 0.3725, 0.4641], ["Si", 0.6613, 0.4846, 0.7828], ["O", 0.5585, 0.2114, 0.8212], ["Si", 0.7062, 0.1307, 0.9079], ["O", 0.7416, 0.4993, 0.5297], ["O", 0.4203, 0.1082, 0.6097], ["Al", 0.422, 0.5499, 0.5636], ["O", 0.7155, 0.2641, 0.911], ["O", 0.5845, 0.9953, 0.627], ["O", 0.9704, 0.2241, 0.9498], ["O", 0.1123, 0.6378, 0.9898], ["Si", 0.9752, 0.0413, 0.7739], ["O", 0.9138, 0.7258, 0.9604], ["Si", 0.4446, 0.7531, 0.6656], ["O", 0.7188, 0.7585, 0.7176], ["O", 0.655, 0.0232, 0.5539], ["Si", 0.869, 0.8059, 0.8635], ["O", 0.6878, 0.0544, 0.8043], ["O", 0.0229, 0.5473, 0.7657], ["O", 0.8954, 0.9973, 0.7395], ["Si", 0.9808, 0.3445, 0.9309], ["O", 0.5098, 0.7371, 0.9573], ["O", 0.041, 0.6241, 0.4766], ["O", 0.5367, 0.3907, 0.6864], ["O", 0.9205, 0.876, 0.6755], ["Si", 0.4781, 0.7381, 0.8584], ["O", 0.6526, 0.4172, 0.6261], ["Al", 0.5621, 0.4896, 0.8481], ["O", 0.9484, 0.334, 0.8846], ["Si", 0.22, 0.8779, 0.6759], ["O", 0.2036, 0.5833, 0.6443], ["O", 0.3756, 0.4359, 0.5379], ["Si", 0.6347, 0.8597, 0.7193], ["Si", 0.2824, 0.8157, 0.9042], ["O", 0.889, 0.3769, 0.5682], ["Si", 0.3291, 0.5421, 0.6518], ["O", 0.8802, 0.8665, 0.9047], ["O", 0.7432, 0.4053, 0.7599], ["O", 0.7057, 0.6313, 0.6122], ["O", 0.3191, 0.3097, 0.9384], ["O", 0.8078, 0.8913, 0.8348], ["O", 0.2247, 0.2824, 0.5153], ["Si", 0.9422, 0.6491, 0.7591], ["O", 0.7861, 0.9699, 0.6106], ["O", 0.1737, 0.8659, 0.7191], ["O", 0.6754, 0.2077, 0.7516], ["O", 0.99, 0.764, 0.8502], ["O", 0.2446, 0.7583, 0.9455], ["Si", 0.1989, 0.1291, 0.6861], ["O", 0.5867, 0.1048, 0.8901], ["O", 0.8855, 0.2679, 0.7359], ["O", 0.9989, 0.6707, 0.6458], ["Si", 0.6272, 0.3546, 0.9243], ["O", 0.5343, 0.8165, 0.691], ["O", 0.6959, 0.5631, 0.6819], ["Si", 0.324, 0.5417, 0.7632], ["Si", 0.001, 0.018, 0.5208], ["O", 0.0388, 0.1555, 0.7665], ["O", 0.159, 0.6693, 0.5459], ["Si", 0.4194, 0.3858, 0.707], ["Si", 0.0955, 0.4812, 0.7342], ["Si", 0.173, 0.1654, 0.5045], ["O", 0.1097, 0.4149, 0.8388], ["O", 0.5467, 0.5122, 0.4927], ["O", 0.2907, 0.8622, 0.5417], ["Si", 0.9813, 0.3948, 0.8446], ["O", 0.5665, 0.4082, 0.8882], ["O", 0.5242, 0.2782, 0.9474], ["O", 0.083, 0.3535, 0.7454], ["O", 0.8616, 0.0933, 0.6744], ["O", 0.1557, 0.6235, 0.8403], ["Si", 0.8467, 0.975, 0.6967], ["O", 0.1265, 0.833, 0.6473], ["O", 0.3322, 0.9355, 0.9117], ["O", 0.2167, 0.0283, 0.5852], ["Si", 0.4085, 0.2253, 0.9251], ["O", 0.9449, 0.2742, 0.6351], ["O", 0.8665, 0.9214, 0.9804], ["Si", 0.4103, 0.1327, 0.7246], ["O", 0.9229, 0.4303, 0.4932], ["O", 0.4124, 0.2041, 0.8786], ["O", 0.4959, 0.0963, 0.7602], ["O", 0.1552, 0.0909, 0.9809], ["O", 0.2757, 0.1154, 0.7248], ["O", 0.7698, 0.2931, 0.5086], ["O", 0.2761, 0.4744, 0.8803], ["O", 0.2503, 0.5384, 0.9544], ["O", 0.3685, 0.7348, 0.8849], ["O", 0.6714, 0.4436, 0.9544], ["O", 0.0502, 0.5005, 0.6903], ["O", 0.6486, 0.8229, 0.5806], ["Si", 0.6145, 0.0496, 0.5116], ["O", 0.1491, 0.1642, 0.4565], ["O", 0.369, 0.6616, 0.764], ["Si", 0.9647, 0.1517, 0.6533], ["O", 0.5735, 0.7965, 0.8844], ["O", 0.0983, 0.932, 0.53], ["O", 0.6825, 0.1061, 0.4788], ["O", 0.6807, 0.6821, 0.4935], ["O", 0.7109, 0.8077, 0.9448], ["O", 0.1041, 0.387, 0.9327], ["O", 0.5702, 0.6149, 0.5581], ["O", 0.9021, 0.0002, 0.5503], ["O", 0.5877, 0.2124, 0.642], ["O", 0.3705, 0.9093, 0.7607], ["O", 0.1943, 0.4898, 0.4999], ["O", 0.3368, 0.8303, 0.6624], ["O", 0.9842, 0.0682, 0.6163], ["O", 0.0097, 0.7586, 0.7502], ["O", 0.4635, 0.0797, 0.6851], ["Si", 0.288, 0.3973, 0.5074], ["Si", 0.8324, 0.3997, 0.5257], ["Si", 0.6065, 0.1445, 0.7842], ["O", 0.7156, 0.0841, 0.9513], ["O", 0.0918, 0.649, 0.91], ["Si", 0.5036, 0.1311, 0.8546], ["Si", 0.9314, 0.3936, 0.6135], ["O", 0.7309, 0.3111, 0.6879], ["O", 0.9453, 0.3237, 0.8066], ["O", 0.5002, 0.0068, 0.4987], ["O", 0.7999, 0.6915, 0.8663], ["Si", 0.5857, 0.816, 0.9309], ["O", 0.655, 0.5907, 0.7556], ["Si", 0.2723, 0.7362, 0.5338], ["O", 0.5549, 0.4337, 0.8014], ["O", 0.4473, 0.8073, 0.8192], ["O", 0.2898, 0.4905, 0.805], ["Si", 0.6393, 0.5745, 0.5171]]}, "structure_after_r2scan": {"lattice_angstrom": [[12.272, 0.0, 0.0], [0.0, 12.272, 0.0], [0.0, 0.0, 34.238]], "sites_fractional": [["Ga", 0.0409, 0.051, 0.4357], ["Ga", 0.2524, 0.2717, 0.4312], ["Ga", 0.9765, 0.5154, 0.4544], ["Ga", 0.2863, 0.7736, 0.4391], ["Ga", 0.4578, 0.9823, 0.4485], ["Ga", 0.7601, 0.2317, 0.4603], ["Ga", 0.4785, 0.4642, 0.4494], ["Ga", 0.7177, 0.7298, 0.4464], ["Sb", 0.1105, 0.4021, 0.4025], ["Sb", 0.3765, 0.1261, 0.3995], ["Sb", 0.1284, 0.8769, 0.4029], ["Sb", 0.387, 0.6175, 0.4024], ["Sb", 0.6267, 0.355, 0.4096], ["Sb", 0.8793, 0.146, 0.4015], ["Sb", 0.6211, 0.8872, 0.4072], ["Sb", 0.8598, 0.6231, 0.4035], ["Ga", 0.0065, 0.2627, 0.3567], ["Ga", 0.2485, 0.9982, 0.3567], ["Ga", 0.9972, 0.7503, 0.3595], ["Ga", 0.2526, 0.5059, 0.3576], ["Ga", 0.5055, 0.251, 0.3576], ["Ga", 0.755, 0.0041, 0.36], ["Ga", 0.5068, 0.753, 0.3591], ["Ga", 0.7391, 0.4897, 0.3598], ["Sb", 0.125, 0.125, 0.3136], ["Sb", 0.375, 0.375, 0.3136], ["Sb", 0.125, 0.625, 0.3136], ["Sb", 0.375, 0.875, 0.3136], ["Sb", 0.625, 0.125, 0.3136], ["Sb", 0.875, 0.375, 0.3136], ["Sb", 0.625, 0.625, 0.3136], ["Sb", 0.875, 0.875, 0.3136], ["Ga", 0.0, 0.0, 0.2688], ["Ga", 0.25, 0.25, 0.2688], ["Ga", 0.0, 0.5, 0.2688], ["Ga", 0.25, 0.75, 0.2688], ["Ga", 0.5, 0.0, 0.2688], ["Ga", 0.75, 0.25, 0.2688], ["Ga", 0.5, 0.5, 0.2688], ["Ga", 0.75, 0.75, 0.2688], ["Sb", 0.125, 0.375, 0.224], ["Sb", 0.375, 0.125, 0.224], ["Sb", 0.125, 0.875, 0.224], ["Sb", 0.375, 0.625, 0.224], ["Sb", 0.625, 0.375, 0.224], ["Sb", 0.875, 0.125, 0.224], ["Sb", 0.625, 0.875, 0.224], ["Sb", 0.875, 0.625, 0.224], ["Ga", 0.0, 0.25, 0.1792], ["Ga", 0.25, 0.0, 0.1792], ["Ga", 0.0, 0.75, 0.1792], ["Ga", 0.25, 0.5, 0.1792], ["Ga", 0.5, 0.25, 0.1792], ["Ga", 0.75, 0.0, 0.1792], ["Ga", 0.5, 0.75, 0.1792], ["Ga", 0.75, 0.5, 0.1792], ["Sb", 0.125, 0.125, 0.1344], ["Sb", 0.375, 0.375, 0.1344], ["Sb", 0.125, 0.625, 0.1344], ["Sb", 0.375, 0.875, 0.1344], ["Sb", 0.625, 0.125, 0.1344], ["Sb", 0.875, 0.375, 0.1344], ["Sb", 0.625, 0.625, 0.1344], ["Sb", 0.875, 0.875, 0.1344], ["Ga", 0.9965, 0.9993, 0.0899], ["Ga", 0.2454, 0.2597, 0.0898], ["Ga", 0.9984, 0.4939, 0.0884], ["Ga", 0.2458, 0.7522, 0.0911], ["Ga", 0.5034, 0.0018, 0.09], ["Ga", 0.7516, 0.2494, 0.0896], ["Ga", 0.5032, 0.4993, 0.0886], ["Ga", 0.7416, 0.754, 0.087], ["Sb", 0.1117, 0.3597, 0.0409], ["Sb", 0.3783, 0.1355, 0.048], ["Sb", 0.1149, 0.8677, 0.0464], ["Sb", 0.3725, 0.6326, 0.0466], ["Sb", 0.6453, 0.3854, 0.0427], ["Sb", 0.8833, 0.1301, 0.0449], ["Sb", 0.6244, 0.8897, 0.0413], ["Sb", 0.8572, 0.605, 0.0447], ["Ga", 0.0412, 0.1816, 0.9929], ["Ga", 0.2423, 0.0073, 0.0111], ["Ga", 0.9925, 0.7247, 0.0064], ["Ga", 0.2163, 0.5243, 0.0115], ["Ga", 0.5137, 0.2577, 0.0045], ["Ga", 0.7672, 0.0138, 0.9961], ["Ga", 0.4594, 0.791, 0.0043], ["Ga", 0.7951, 0.4694, 0.9833], ["O", 0.4774, 0.0153, 0.8324], ["O", 0.4078, 0.257, 0.7236], ["O", 0.2188, 0.5228, 0.7373], ["O", 0.3975, 0.5207, 0.6122], ["O", 0.0756, 0.9446, 0.7753], ["Si", 0.9112, 0.9682, 0.5958], ["O", 0.0704, 0.1342, 0.6846], ["O", 0.9113, 0.0506, 0.8122], ["O", 0.7925, 0.0765, 0.8738], ["O", 0.7181, 0.9465, 0.6982], ["Si", 0.2108, 0.4965, 0.8421], ["O", 0.7192, 0.5182, 0.8259], ["O", 0.865, 0.6573, 0.7961], ["Si", 0.5173, 0.0942, 0.6415], ["Si", 0.7325, 0.6244, 0.7192], ["Si", 0.6673, 0.9432, 0.5944], ["Si", 0.1032, 0.7093, 0.8685], ["O", 0.3773, 0.6738, 0.5497], ["Si", 0.9913, 0.2718, 0.7649], ["Si", 0.8398, 0.82, 0.9499], ["O", 0.5396, 0.934, 0.9433], ["O", 0.2514, 0.7034, 0.4876], ["Al", 0.2388, 0.4101, 0.9246], ["Si", 0.1742, 0.6423, 0.9479], ["O", 0.9237, 0.5067, 0.8465], ["Si", 0.6128, 0.6965, 0.5959], ["Si", 0.1509, 0.617, 0.5023], ["O", 0.3677, 0.9224, 0.9883], ["O", 0.0568, 0.1425, 0.5254], ["Si", 0.0775, 0.5551, 0.6488], ["Si", 0.4147, 0.9732, 0.9467], ["O", 0.9556, 0.845, 0.6018], ["Si", 0.6261, 0.3197, 0.6595], ["O", 0.5109, 0.7216, 0.6236], ["O", 0.0451, 0.463, 0.6158], ["O", 0.9108, 0.4316, 0.9553], ["Al", 0.4864, 0.9294, 0.7902], ["O", 0.2562, 0.0683, 0.5118], ["Si", 0.7601, 0.292, 0.7328], ["O", 0.331, 0.423, 0.6758], ["O", 0.3989, 0.6303, 0.6778], ["O", 0.8627, 0.6112, 0.7236], ["O", 0.2499, 0.1966, 0.6518], ["O", 0.2353, 0.0025, 0.6629], ["Si", 0.2177, 0.975, 0.5436], ["O", 0.2002, 0.7771, 0.7892], ["Al", 0.2877, 0.0912, 0.6205], ["Al", 0.3407, 0.7811, 0.7822], ["O", 0.4187, 0.4578, 0.7439], ["O", 0.522, 0.6115, 0.8515], ["O", 0.9584, 0.0066, 0.4768], ["O", 0.1815, 0.8135, 0.877], ["Si", 0.7293, 0.5136, 0.6391], ["Si", 0.9981, 0.8002, 0.6442], ["O", 0.3764, 0.8688, 0.4607], ["O", 0.5994, 0.8891, 0.7609], ["O", 0.8512, 0.4676, 0.637], ["Si", 0.8302, 0.5905, 0.8345], ["Si", 0.7976, 0.0156, 0.8316], ["Si", 0.1199, 0.83, 0.7585], ["O", 0.4031, 0.1042, 0.9488], ["O", 0.3496, 0.3751, 0.4643], ["Si", 0.6638, 0.4803, 0.7819], ["O", 0.566, 0.2043, 0.8218], ["Si", 0.7126, 0.1231, 0.9076], ["O", 0.7442, 0.4986, 0.5309], ["O", 0.4223, 0.1027, 0.6098], ["Al", 0.4238, 0.5493, 0.5648], ["O", 0.7218, 0.2562, 0.9122], ["O", 0.5851, 0.9864, 0.6271], ["O", 0.9623, 0.2228, 0.9517], ["O", 0.1149, 0.6369, 0.9911], ["Si", 0.9804, 0.0329, 0.7726], ["O", 0.9132, 0.7161, 0.9615], ["Si", 0.4462, 0.7485, 0.6648], ["O", 0.7134, 0.7508, 0.7133], ["O", 0.6518, 0.0114, 0.5531], ["Si", 0.8679, 0.7987, 0.8649], ["O", 0.696, 0.0496, 0.8032], ["O", 0.0226, 0.5409, 0.7657], ["O", 0.896, 0.991, 0.7395], ["Si", 0.9821, 0.3406, 0.9314], ["O", 0.5061, 0.7328, 0.9585], ["O", 0.0493, 0.6335, 0.4748], ["O", 0.5364, 0.3775, 0.686], ["O", 0.9221, 0.8707, 0.6754], ["Si", 0.484, 0.7325, 0.8588], ["O", 0.6542, 0.4101, 0.6258], ["Al", 0.5707, 0.4842, 0.8478], ["O", 0.9528, 0.3305, 0.885], ["Si", 0.2226, 0.8709, 0.6729], ["O", 0.2071, 0.5805, 0.6447], ["O", 0.3738, 0.439, 0.5381], ["Si", 0.6345, 0.8552, 0.718], ["Si", 0.2876, 0.8066, 0.9044], ["O", 0.8903, 0.3739, 0.5691], ["Si", 0.3323, 0.538, 0.6521], ["O", 0.8737, 0.8588, 0.9066], ["O", 0.744, 0.4018, 0.7581], ["O", 0.7111, 0.6236, 0.613], ["O", 0.3255, 0.3056, 0.939], ["O", 0.8052, 0.8832, 0.8365], ["O", 0.2233, 0.2854, 0.5147], ["Si", 0.9444, 0.6444, 0.7585], ["O", 0.7864, 0.97, 0.6107], ["O", 0.1825, 0.8509, 0.7167], ["O", 0.6775, 0.204, 0.7515], ["O", 0.9911, 0.7616, 0.8528], ["O", 0.2502, 0.7502, 0.946], ["Si", 0.2025, 0.1208, 0.686], ["O", 0.5913, 0.0986, 0.8909], ["O", 0.887, 0.2633, 0.7358], ["O", 0.0021, 0.667, 0.6461], ["Si", 0.6327, 0.347, 0.9238], ["O", 0.5283, 0.8178, 0.6915], ["O", 0.6965, 0.5503, 0.6825], ["Si", 0.3284, 0.5348, 0.7641], ["Si", 0.0004, 0.0205, 0.5204], ["O", 0.0395, 0.1499, 0.7664], ["O", 0.1597, 0.6726, 0.5459], ["Si", 0.4198, 0.3786, 0.7071], ["Si", 0.0977, 0.4762, 0.7344], ["Si", 0.1715, 0.1681, 0.5039], ["O", 0.1133, 0.4073, 0.8385], ["O", 0.5488, 0.5088, 0.4937], ["O", 0.2901, 0.8652, 0.5431], ["Si", 0.9846, 0.3889, 0.8443], ["O", 0.574, 0.4001, 0.8874], ["O", 0.5294, 0.2713, 0.9472], ["O", 0.0847, 0.3484, 0.7456], ["O", 0.8646, 0.089, 0.6747], ["O", 0.1536, 0.6169, 0.841], ["Si", 0.8486, 0.97, 0.6962], ["O", 0.1253, 0.8331, 0.6449], ["O", 0.3374, 0.9263, 0.9125], ["O", 0.2139, 0.0332, 0.5845], ["Si", 0.4127, 0.2193, 0.9249], ["O", 0.9507, 0.2684, 0.6354], ["O", 0.8654, 0.9085, 0.9836], ["Si", 0.4124, 0.1265, 0.7247], ["O", 0.9354, 0.4451, 0.4977], ["O", 0.4174, 0.1961, 0.8787], ["O", 0.4992, 0.0919, 0.7605], ["O", 0.1528, 0.0926, 0.9831], ["O", 0.278, 0.1056, 0.7249], ["O", 0.7823, 0.2988, 0.5062], ["O", 0.2739, 0.4718, 0.8818], ["O", 0.2489, 0.531, 0.9561], ["O", 0.3729, 0.7258, 0.8848], ["O", 0.6751, 0.4359, 0.9544], ["O", 0.0542, 0.4985, 0.6907], ["O", 0.6564, 0.8152, 0.5819], ["Si", 0.6193, 0.0522, 0.5114], ["O", 0.1475, 0.1663, 0.4564], ["O", 0.3746, 0.6544, 0.7654], ["Si", 0.9684, 0.145, 0.6531], ["O", 0.5747, 0.7945, 0.8862], ["O", 0.0978, 0.9342, 0.5295], ["O", 0.7, 0.1057, 0.4823], ["O", 0.6815, 0.6803, 0.4939], ["O", 0.7087, 0.796, 0.9483], ["O", 0.1081, 0.3735, 0.9351], ["O", 0.5731, 0.6114, 0.5587], ["O", 0.9022, 0.9994, 0.55], ["O", 0.5923, 0.2036, 0.6408], ["O", 0.3741, 0.9041, 0.7618], ["O", 0.1943, 0.4926, 0.4998], ["O", 0.3376, 0.8227, 0.658], ["O", 0.9865, 0.0605, 0.6165], ["O", 0.0141, 0.7522, 0.7494], ["O", 0.4678, 0.0759, 0.6853], ["Si", 0.2879, 0.4002, 0.507], ["Si", 0.8394, 0.4037, 0.5261], ["Si", 0.611, 0.1379, 0.784], ["O", 0.7249, 0.0733, 0.9505], ["O", 0.093, 0.6447, 0.9113], ["Si", 0.5101, 0.1242, 0.8546], ["Si", 0.9351, 0.3882, 0.6139], ["O", 0.7326, 0.3035, 0.687], ["O", 0.9473, 0.3166, 0.8068], ["O", 0.5007, 0.0298, 0.4976], ["O", 0.8024, 0.6822, 0.8671], ["Si", 0.5851, 0.8105, 0.9328], ["O", 0.6578, 0.5891, 0.7561], ["Si", 0.2751, 0.7381, 0.5356], ["O", 0.5582, 0.4298, 0.8013], ["O", 0.4529, 0.8004, 0.8197], ["O", 0.2957, 0.4866, 0.8067], ["Si", 0.6421, 0.5722, 0.5172]]}, "definitions": "The barrier for holes is the channel's valence edge less the insulator's, and that for electrons is the insulator's conduction edge less the channel's. By our own rule, the glass's valence edge passes over one filled level for every 20 anions, which in oxides usually puts it 0.2 to 0.7 eV under the highest, and with nitrogen can put it further. Its conduction edge passes over up to as many empty levels that are spread over fewer than ten atoms.", "run_times": ["r²SCAN and HSE06 on the channel's crystal in our DFT code (8 atoms): 64 s on 16 vCPUs (AMD EPYC).", "melt, quench and vibrations of the glass with PET-MAD, 6 runs (118 atoms): 2,426 to 2,746 s each on 4 vCPUs (AMD EPYC).", "r²SCAN relaxation of the glass in our DFT code, 6 runs (118 atoms): 82 to 181 s each on 16 vCPUs (AMD EPYC, Intel Xeon).", "levels of the glass in our DFT code, once with HSE06 and twice with dielectric-dependent PBE0, 6 runs (118 atoms): 219 to 574 s each on 16 vCPUs (AMD EPYC, Intel Xeon).", "melt and quench of the insulator on the channel with PET-MAD, 10 runs (277 atoms): 656 to 2,499 s each on 16 vCPUs (AMD EPYC, Intel Xeon).", "r²SCAN relaxation of the stack in our DFT code, 10 runs (277 atoms): 519 to 1,023 s each on 16 vCPUs (Intel Xeon)."]}